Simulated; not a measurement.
{"formula": "LiTiO(AsO4)", "space_group": "Pnma", "property": "Bader charges", "method": {"name": "r²SCAN, with Bader's analysis of the density", "program": "our DFT code", "known_error": "In our tests on over 100 crystals, our DFT code's and VASP's mean charges of an element differed by 0.01 e in the median, and by about 0.3 e at most, in perchlorates, where our DFT code's match a calculation with all the electrons."}, "notes": ["Sites are numbered by element in the order of the structure's list, and are given only where an element's atoms differ by 0.05 e or more.", "A Bader charge is not an oxidation state: in a salt it's usually smaller, and in an alloy it also counts how the atoms share the space.", "Our own script averages the atoms' charges, and gives any maximum of the density on a bond between two like atoms of a non-metal or metalloid to those atoms.", "The remaining notes are on the crystal's structure and ground state.", "In a wide-gap oxide of Ti, V, Nb, Ta, Mo or W, the gap in r²SCAN is typically 0 to 15% below the measured edge of absorption, by our tests."], "values": {"mean_charges_e": {"Li": 0.91, "Ti": 2.35, "As": 2.9, "O": -1.23}, "charges_of_unlike_sites_e": {"O1": -1.21, "O2": -1.28, "O3": -1.14, "O4": -1.27}, "mean_basin_volumes_Å3": {"Li": 3.1, "Ti": 7.1, "As": 7.5, "O": 14.9}}, "structure": {"cell": {"a": 7.506, "b": 6.589, "c": 7.46}, "sites": [["Li", "4a", 0, 0, 0], ["Ti", "4c", 0.1641, 0.25, 0.2756], ["As", "4c", 0.3734, 0.25, 0.8694], ["O", "4c", 0.0627, 0.25, 0.5099], ["O", "4c", 0.1888, 0.25, 0.9993], ["O", "4c", 0.3845, 0.25, 0.3348], ["O", "8d", 0.126, 0.5459, 0.2352]], "relaxed_in": "r²SCAN", "starting_structure": "a calculated one from the Materials Project"}, "ground_state": {"method": "r²SCAN", "program": "our DFT code", "energy_above_hull_meV_per_atom": 0, "magnetic_order": "none"}, "run_times": {"this_property": ["Our DFT code, r²SCAN single point with Bader charges (32 atoms, 120 k-points): 26 s on 16 vCPUs (AMD EPYC)."]}}